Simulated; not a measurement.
{"formula": "Ba7H12F2", "space_group": "P-6", "property": "band gap", "method": {"name": "HSE06, without phonons or spin–orbit coupling, but for the values that name the coupling", "program": "dft"}, "notes": ["HSE06's band edges were sought on its k-mesh, at points where the ground state's bands lie at or near their edges, and where its own levels pointed to a narrower gap. So a place that symmetry doesn't fix is usually taken from those bands, and is only rough.", "Coordinates of k are in the reciprocal axes of the conventional cell."], "structure": {"cell": {"a": 10.507, "c": 3.999}, "sites": [["Ba", "1a", 0, 0, 0], ["Ba", "3j", 0.4261, 0.1313, 0], ["Ba", "3k", 0.1396, 0.7181, 0.5], ["H", "3j", 0.1096, 0.2807, 0], ["H", "3j", 0.4241, 0.3769, 0], ["H", "3k", 0.039, 0.4352, 0.5], ["H", "3k", 0.224, 0.1266, 0.5], ["F", "1c", "1/3", "2/3", 0], ["F", "1f", "2/3", "1/3", 0.5]], "relaxed_in": "r²SCAN", "starting_structure": "a calculated one from the Alexandria database"}, "values": {"band_gap_eV": 4.41, "gap_type": "indirect", "valence_top_at": "K", "conduction_bottom_at": "near k = (0.5, 0, 0.36)", "least_direct_gap_eV": 4.49, "least_direct_gap_at": "M", "band_gap_with_spin_orbit_eV": 4.4}, "ground_state": {"method": "r²SCAN", "program": "dft", "energy_above_hull_meV_per_atom": 55, "band_gap_eV": 3.77, "magnetic_order": "none"}, "notes_on_the_results": {"notes": ["The gap with spin–orbit coupling is HSE06's, less the 0.01 eV that the coupling takes from the gap in r²SCAN on this structure."], "on_the_method": {"known_error": "In our tests on ten ionic halides to which it gave 4 to 6 eV, HSE06 was 1.1 to 2.6 eV narrower than the measured band gap."}}, "run_times": {"this_property": ["HSE06 single point with band energies (21 atoms, 20 k-points, bands at 7 k-points): 15 s on 16 vCPUs (Intel Xeon 6975P-C).", "r²SCAN+SOC single point with band energies (21 atoms, 54 k-points, with a search for the band edges over many further k-points): 1.8 min on 16 vCPUs (Intel Xeon).", "Together these used 33 vCPU-minutes.", "Of these, the runs added for a study of the band edges with spin–orbit coupling (methods run: r²SCAN+SOC) used 29 vCPU-minutes.", "A calculation may also rest on runs that weren't added for it."]}}